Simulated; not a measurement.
{"formula": "Ni3PtO2(BO3)2", "space_group": "C2/m", "property": "relaxed structure and formation energy", "method": {"name": "r²SCAN+U (U = 2.4 eV on Ni)", "program": "dft", "known_error": "On oxides and halides with a U in our tests, it missed measured formation enthalpies by 0.03 eV per atom and volumes by 1% on average. Its competing phases and elements may have used any of our builds. Put on one zero, their energies agreed within 0.13 meV per atom in nine of ten, but about one magnetic run in fifty ended in another state."}, "notes": ["A learned potential took the relaxation's first steps, and DFT finished it. No distortion of lower symmetry was looked for, except any that an order of spins or orbitals brings, so the crystal may be unstable against one.", "The values with spin–orbit coupling rest on a further run, with no atom moved and the spins started along c. All the others leave it out.", "The hull is built from a list of measured and predicted phases of these elements, in the same method. Most of those were relaxed by a learned potential and then loosely by DFT, which in a few left the potential's cell as it was.", "The energies of the metals with a U, and of O₂, F₂ and Cl₂, each have a shift that is fitted to measured formation enthalpies.", "A label such as Ni1 counts that element's sites, in the structure's order.", "Our list of phases has no other structure of this formula, so none was compared.", "Its gap is called direct or indirect in the zone of the magnetic cell, which is twice as large as the crystal's primitive cell and folds its bands.", "In our tests on oxides of divalent Mn or Ni, the gap in r²SCAN with a U was mostly too narrow, by up to 1.8 eV.", "r²SCAN+U can choose the wrong magnetic order, or give one to a crystal that really has none."], "values": {"formation_energy_eV_per_atom": -1.691, "energy_above_hull_meV_per_atom": 0, "band_gap_eV": 2.51, "gap_is_direct": false, "least_direct_gap_eV": 2.58, "density_g_per_cm3": 6.42, "volume_Å3_per_atom": 9.63, "magnetic_order": "antiferromagnetic", "kind_of_order_is_decided_in_this_method": true, "net_moment_μB_per_formula_unit": 0.0, "formation_energy_with_spin_orbit_eV_per_atom": -1.696, "band_gap_with_spin_orbit_eV": 2.54, "dimensions_of_bonding": 3, "is_polar": false, "nearest_neighbours_Å": {"B–O": 1.34, "Pt–O": 2.01, "Ni–O": 2.02}, "neighbours": {"Ni1 and Ni2": "6 O at 2.02 to 2.15 Å [NiO₆ octahedron, angles 82 to 99°]", "Pt": "6 O (2 at 2.01 and 4 at 2.02 Å) [PtO₆ octahedron, angles 79 to 101°]", "B": "3 O (1 at 1.34, 1 at 1.36 and 1 at 1.45 Å)", "O1": "2 Ni at 2.02 and 2.07 Å and 2 Pt at 2.02 Å", "O2": "1 B at 1.36 Å and 3 Ni (1 at 2.06 and 2 at 2.15 Å)", "O3": "1 B at 1.34 Å and 2 Ni at 2.04 Å", "O4": "1 B at 1.45 Å, 1 Pt at 2.01 Å and 2 Ni at 2.09 Å"}, "shortest_distances_of_other_pairs_Å": {"Ni–Pt": 3.04, "Ni–Ni": 3.11, "Pt–Pt": 3.11}, "lowest_mixture_of_other_formulas": [{"formula": "NiPt(BO3)2", "space_group": "R-3", "share_of_atoms": 0.714, "formation_energy_eV_per_atom": -1.821, "structure_is_by_analogy": true}, {"formula": "NiO", "space_group": "Fm-3m", "share_of_atoms": 0.286, "formation_energy_eV_per_atom": -1.234, "structure_is_from": "the Materials Project"}], "energy_above_that_mixture_meV_per_atom": -37}, "structure": {"cell": {"a": 16.596, "b": 3.111, "c": 5.221, "beta": 90.97}, "sites": [["Ni", "2a", 0, 0, 0], ["Ni", "4i", 0.1834, 0, 0.344], ["Pt", "2d", 0, 0.5, 0.5], ["B", "4i", 0.3488, 0, 0.1494], ["O", "4i", 0.0589, 0, 0.3418], ["O", "4i", 0.3074, 0, 0.373], ["O", "4i", 0.3203, 0, 0.9087], ["O", "4i", 0.4359, 0, 0.1693]], "relaxed_in": "r²SCAN+U (U = 2.4 eV on Ni)", "before_relaxation": {"source": "a guess, made by putting other elements into another crystal's structure, and relaxing or resizing it with learned potentials", "space_group": "C2/m", "cell": {"a": 16.586, "b": 3.104, "c": 5.192, "beta": 90.73}, "sites": [["Ni", "2a", 0, 0, 0], ["Ni", "4i", 0.1833, 0, 0.3461], ["Pt", "2d", 0, 0.5, 0.5], ["B", "4i", 0.3486, 0, 0.1472], ["O", "4i", 0.0596, 0, 0.3386], ["O", "4i", 0.3072, 0, 0.373], ["O", "4i", 0.3195, 0, 0.9057], ["O", "4i", 0.4359, 0, 0.1669]]}}, "notes_on_the_results": {"notes": ["Through its 6 O, Ni1 shares edges with 2 Ni and 4 Pt, and corners with 2 Ni (Ni–O–Ni 118°) and 4 B. Through its 6 O, Ni2 shares edges with 4 Ni, and corners with 1 Ni (Ni–O–Ni 118°), 2 Pt and 5 B. Through its 6 O, Pt shares edges with 4 Ni and 2 Pt, and corners with 4 Ni and 2 B. Through its 3 O, B shares corners with 7 Ni and 1 Pt.", "The formation energy is relative to Ni's fitted energy, fcc Pt, α-rhombohedral B and O₂'s fitted energy.", "The relaxed crystal is itself among the listed phases, one built by analogy with a form of Mg₃PtB₂O₈.", "Occupations of the d shells' natural orbitals, out of 1 for each spin, with U = 2.4 eV on Ni: Ni1, majority 1.00 × 5 and minority 1.00 × 3, 0.16, 0.13; Ni2, majority 1.00 × 3, 0.99 × 2 and minority 1.00 × 3, 0.13, 0.12."]}, "run_times": {"relaxation_and_ground_state": ["The learned potential PET-OMat, first guess at the structure, which DFT may not use (14 atoms): 9 s on 4 vCPUs (AMD EPYC).", "r²SCAN+U single point, 9 runs: from 9 s (14 atoms, 60 k-points, light settings) to 28 s (28 atoms, 30 k-points, spin-polarised, light settings) on 4 vCPUs (AMD EPYC), summing to 2.5 min.", "r²SCAN+U single point, 11 runs (spin-polarised): from 9 s (28 atoms, 40 k-points, light settings) to 25 s (28 atoms, 144 k-points) on 16 vCPUs, summing to 2.3 min.", "r²SCAN+U relaxation (14 atoms, 60 k-points, spin-polarised, 6 steps): 10 s on 16 vCPUs (AMD EPYC).", "r²SCAN+U single point with band energies, 4 runs (28 atoms, spin-polarised): from 13 s (40 k-points, bands at 14 k-points) to 67 s (144 k-points, bands at 91 k-points) on 16 vCPUs (AMD EPYC), summing to 2.6 min.", "r²SCAN+U+SOC single point with band energies (28 atoms, 40 k-points, bands at 14 k-points): 37 s on 16 vCPUs (AMD EPYC).", "Together these used 1.7 vCPU-hours."]}}